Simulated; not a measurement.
{"formula": "Na6AgBr8", "space_group": "Fm-3m", "property": "orbital make-up of the electronic states", "method": {"name": "r²SCAN+rVV10, with Löwdin's projections of the states", "program": "our DFT code", "known_error": "In our tests on 61 crystals, our DFT code and VASP agreed within 0.05 eV on a centre and 1 point on a share nine times in ten, but another choice of orbitals often changes a share by 10 to 60% of itself, and typically moves a centre by 0.1 eV, or by 0.3 for an early metal's d and 0.7 for a metal's p."}, "notes": ["Our DFT code projects the states on free atoms' orbitals, made orthogonal by Löwdin's method, and our own script averages over energy, so counts and shares are approximate.", "A shell's centre is the mean energy of the middle 80% of its filled states, over all its element's atoms, and its marks are the means around their 10% and 90% points. Its count includes its share of the bonds, so a formally empty shell has one too.", "Energies are from the Fermi level, and states are counted down to −12 eV, or −17 for Br 4p. A shell may have gaps between its marks, so its centre is a mean and needn't be a level. Weight in a distant band can pull a mark far out, and the centre too.", "Densities of states are of both spins, and are converged to about 5%, except beside narrow peaks and in dips. Those at the Fermi level are averaged over about 0.1 eV, so beside a steep edge they take in its tail.", "The rest of the states lies in shells that aren't named, such as most elements' outer s, or in no orbital, as between the atoms. Most metals' empty p shells aren't projected on, so their neighbours' counts and shares take in part of that weight.", "These states are calculated without spin–orbit coupling, which would split Br 4p.", "The remaining notes are on the crystal's structure and ground state.", "Without a U, r²SCAN+rVV10 can turn an insulating oxide or halide with moments into a metal.", "r²SCAN+rVV10 can give a metal moments that are too large, or that the real one lacks, and can choose the wrong order."], "caution": "The crystal's structure or ground state is in some doubt; see the notes after the results.", "structure": {"cell": {"a": 11.696}, "sites": [["Na", "24d", 0, 0.25, 0.25], ["Ag", "4a", 0, 0, 0], ["Br", "8c", 0.25, 0.25, 0.25], ["Br", "24e", 0.2378, 0, 0]], "relaxed_in": "r²SCAN+rVV10", "starting_structure": "a calculated one from the Alexandria database"}, "values": {"filled_shells": {"Ag 4d": {"electrons_per_atom": 9.7, "centre_eV": -3.2, "lower_mark_eV": -3.9, "upper_mark_eV": -1.3}, "Br 4p": {"electrons_per_atom": 5.7, "centre_eV": -1.88, "lower_mark_eV": -3.2, "upper_mark_eV": -1.0}}, "states_at_the_fermi_level_per_eV_per_atom": 0.35, "mean_states_per_eV_per_atom_in_ranges_from_the_fermi_level": {"−1.5 to 0 eV": 0.75, "−0.3 to 0 eV": 0.3, "0 to 0.3 eV": 0.21, "0 to 1.5 eV": 0.043}, "shares_at_the_fermi_level_percent": {"Br 4p": 72, "Ag 4d": 27, "the rest": 1}, "states_at_the_fermi_level_per_eV_per_atom_of_its_element": {"Ag 4d": 1.43, "Br 4p": 0.48}}, "ground_state": {"method": "r²SCAN+rVV10", "program": "our DFT code", "energy_above_hull_meV_per_atom": 24, "magnetic_order": "ferromagnetic"}, "notes_on_the_results": {"notes": ["Within 1.5 eV of the Fermi level the density of states, per eV and atom and averaged over about 0.1 eV, is highest (2.11) at −1.20 eV. It stays above half of that from −2.08 to −1.07 eV, which reaches beyond those 1.5 eV. Within 1.5 eV of the Fermi level it is lowest (0.000) at the upper end of that range.", "The remaining notes are on the crystal's structure and ground state.", "The Ag ions lie on a symmetry axis and, by a rough count from the net moment, may have their d level partly filled. Uniform strains that split it led to no clearly lower state, but no run started from a Jahn–Teller distortion that alternates from ion to ion. So r²SCAN+rVV10 could have missed a gap that needs such a distortion, or an order of the orbitals or charges.", "The ground state's Fermi level lies about 0.2 eV below a gap of about 3.7 eV, with 1 hole between them for every 15 atoms."]}, "run_times": {"this_property": ["Our DFT code, r²SCAN+rVV10 single point with density of states (15 atoms, 6×6×6 k-mesh, 10×10×10 k-mesh for the density of states, spin-polarised): 76 s on 16 vCPUs (Intel Xeon)."]}}